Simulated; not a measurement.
{"title": "Diffusion of Rh through CoSi₂, by Co vacancies", "series": ["Guests in CoSi₂, on the Co site", "Rh in silicides, on a metal's site"], "method": "Plane-wave PAW DFT in our DFT code, in a neutral periodic cell of the ideal crystal, of fixed size, at 0 K, with no zero-point energy or spin–orbit coupling. The learned potential PET-OMat-S 1.0 proposed starting structures, and gives none of the values. r²SCAN relaxed them with quicker settings: a 2×2×2 k-mesh, a smearing of 0.2 eV, coarser grids, larger cores for a host's late metals, and plane waves that fade out around 390 eV. r²SCAN's energies are single points at those structures, on a 5×5×5 mesh (interpolated from a coarser one) with that cutoff at 510 eV and a search for lower electronic and magnetic states, and are extrapolated from a smearing of 0.1 eV to none. PBEsol, RPBE and optB86b-vdW gave single points on the coarse mesh, with spin only where r²SCAN has moments and with those structures stretched to each one's own lattice, and take r²SCAN's correction for the mesh.", "search": "The potential found 16 forms and tried 122 paths between them. r²SCAN then made 22 relaxations, screened the saddles that could matter by single points, and made 13 climbing-image elastic bands, from bent starts. No saddle's vibrations were calculated. The search allows one vacancy, within 6.8 Å of the guest, and at most one host atom on a wrong site, so it leaves out clusters of vacancies. This is diffusion through the perfect lattice, while in a real film grain boundaries are often much faster.", "definitions": "The migration barrier is the highest saddle of the lowest path found on which the guest can travel without end, over the defect's lowest form. The pair has to travel as a whole, so the vacancy must also get round the guest, or leave it and come back. A binding energy is positive where the two attract. The activation energies are the highest saddle over the lone guest on its site, with and without the cost of making the vacancy, and hold at low temperature while few guests are paired. But where a vacancy costs less than the binding energy, most guests on these sites are paired in equilibrium, so the one with equilibrium vacancies counts from the pair, and equals the migration barrier. Clusters aren't allowed for. A guest that prefers another sort of site has to pay that difference too. A removed host atom goes to a reservoir at either of two limits. Each is where the host meets that pure element (hexagonal close-packed Co; diamond-cubic Si) or, if that comes first, where the other element's vacancies cost nothing. Each method has its own limits, which are named as in r²SCAN. These are outer bounds, which ignore antisites, the host's other compounds and any that the guest would form. A relaxation volume is by how much the defect would swell a free crystal, and directions are on the conventional cell's three axes.", "known_errors": "Against measurements, the main method's activation energies with equilibrium vacancies, taken at a pure element's chemical potential or midway between the two and not at these records' narrower limits, were 51% off on average (2.25 eV, and at worst 101% too high, for Mo in MoSi₂) for 10 cases in TiC, ZrC, NbC, NiAl, MoSi₂, TiSi₂, CoSi₂ and TiN, and 9 were too high. That misses our mark for the values. The other functionals erred alike. The cell's size and the search's limits explain a part. The rest, which wasn't tested, is probably that real samples are off stoichiometry, and diffuse by clusters of defects or along boundaries. So diffusion in a real film may be many decades faster. The barrier wasn't checked apart from the other terms. In tests, a final mesh 1.6 times as dense moved 9 barriers by 0.01 eV on average (0.4% of their size, and 0.03 eV at most), and 21 vacancies' formation energies by 0.03 eV on average (1.4% of their size, and 0.13 eV at most). Cells of twice the size moved 14 barriers by 0.09 eV on average (3.0% of their size, and 0.39 eV at most), and 12 vacancies' formation energies by 0.07 eV on average (2.3% of their size, and 0.29 eV at most). VASP in our DFT code's place moved 7 barriers by 0.01 eV on average (0.3% of their size, and 0.02 eV at most), and 4 vacancies' formation energies by 0.01 eV on average (0.3% of their size, and 0.02 eV at most). The search can miss a lower path or form. Of 53 routes that a test searched again, twice as hard and with other potentials, 4 ended with a saddle or a resting form over 0.1 eV lower, and 2 with one that much higher, by up to 23% of the barrier. Binding energies are less sure in proportion. The denser mesh moved 7 of them by 0.03 eV on average (9% of their size, and 0.06 eV at most), and the larger cells moved 10 by 0.04 eV (10%, and 0.14 eV at most).", "doubts": ["Some of these results are doubtful; see the notes after them."], "host": {"name": "CoSi₂", "structure": "fluorite", "space_group": "Fm-3m (225)", "r²SCAN lattice constants, Å": [5.316, 5.316, 5.316], "r²SCAN bulk modulus, GPa": 197, "supercell": "192 sites, at least 15.04 Å from their images", "formation energy, eV per atom": {"r²SCAN": -0.41, "PBEsol": -0.58, "RPBE": -0.41, "optB86b-vdW": -0.45}, "r²SCAN mean Bader charges, e": {"Co": -1.16, "Si": 0.58}, "r²SCAN chemical potentials, in eV from the pure elements'": {"Co-rich": {"Co": 0.0, "Si": -0.62}, "Si-rich": {"Co": -1.23, "Si": 0.0}}}, "values": {"migration barrier, eV": {"r²SCAN": 2.44, "PBEsol": 2.4, "RPBE": 2.2, "optB86b-vdW": 2.28}, "vacancy's formation energy, eV": {"against pure Co": {"r²SCAN": 2.06, "PBEsol": 2.29, "RPBE": 2.05, "optB86b-vdW": 2.11}, "Co-rich": {"r²SCAN": 2.06, "PBEsol": 2.29, "RPBE": 2.05, "optB86b-vdW": 2.11}, "Si-rich": {"r²SCAN": 0.83, "PBEsol": 0.55, "RPBE": 0.81, "optB86b-vdW": 0.77}}, "activation energy with equilibrium vacancies, eV": {"Co-rich": {"r²SCAN": 4.51, "PBEsol": 4.7, "RPBE": 4.25, "optB86b-vdW": 4.39}, "Si-rich": {"r²SCAN": 3.28, "PBEsol": 2.96, "RPBE": 3.01, "optB86b-vdW": 3.04}}, "binding energy of the lowest pair, eV": {"r²SCAN": -0.01, "PBEsol": 0.0, "RPBE": 0.0, "optB86b-vdW": 0.0}, "activation energy at a fixed concentration of vacancies, eV": {"r²SCAN": 2.45, "PBEsol": 2.41, "RPBE": 2.2, "optB86b-vdW": 2.28}, "r²SCAN binding energy of a pair 6.51 Å apart, partly with the quicker settings, eV": -0.01, "the path's highest hop that moves the guest": {"in which": "an atom of Si moves 2.16 Å and the guest moves 2.02 Å", "its top over the lowest pair, eV": {"r²SCAN": 1.67, "PBEsol": 1.63, "RPBE": 1.44, "optB86b-vdW": 1.53}}, "directions": "That barrier is for travel in all three dimensions.", "agreement": "r²SCAN, PBEsol, RPBE and optB86b-vdW put the migration barrier from 2.20 to 2.44 eV, a spread of 10% of r²SCAN's value."}, "rates": {"about": "Each is log₁₀ of a rate in s⁻¹, as ν exp(−E/kT) with that functional's energy. ν is 5.3 THz, the frequency in a sine-shaped well of the limiting hop's r²SCAN height, length and mass. That leaves out the entropy and the number of equivalent hops, which can add two or more decades, and an error of 0.1 eV is 0.75 decades at 400 °C.", "one pair's passages over the highest saddle": {"100 °C": {"r²SCAN": -20.3, "PBEsol": -19.7, "RPBE": -17.0, "optB86b-vdW": -18.1}, "400 °C": {"r²SCAN": -5.6, "PBEsol": -5.3, "RPBE": -3.7, "optB86b-vdW": -4.3}, "800 °C": {"r²SCAN": 1.3, "PBEsol": 1.4, "RPBE": 2.4, "optB86b-vdW": 2.0}}}, "the lowest form, in r²SCAN": {"form": "The guest is on a site of Co, 0.01 Å from its centre. Empty site: Co (5.3 Å from the guest).", "guest's nearest atoms' distances, Å": {"Si": [2.41, 2.41, 2.41, 2.41, 2.42, 2.42, 2.42, 2.42]}, "guest's Bader charge, e": -1.73, "guest's Bader volume, Å³": 19.3, "guest's moment, μB": 0.0, "relaxation volume, Å³": 3.0, "atoms around the guest (x y z from it, Å)": "Si 1.37 -1.40 -1.40; Si 1.37 -1.40 1.40; Si 1.37 1.40 -1.40; Si 1.37 1.40 1.40; Si -1.40 1.39 1.39; Si -1.40 1.40 -1.39; Si -1.40 -1.39 1.40; Si -1.40 -1.40 -1.40"}, "the highest saddle, in r²SCAN": {"on a hop in which": "an atom of Co moves 2.62 Å", "that atom's nearest atoms' distances, Å": {"Si": [2.13, 2.14, 2.17, 2.18], "Co": [2.73, 2.74], "Rh": [2.75]}, "guest's nearest atoms' distances, Å": {"Si": [2.37, 2.37, 2.38, 2.41, 2.45, 2.46, 2.51, 2.52], "Co": [2.75]}, "guest's Bader charge, e": -1.56, "guest's Bader volume, Å³": 18.6, "guest's moment, μB": 0.0, "relaxation volume, Å³": 9.4, "atoms around the guest (x y z from it, Å)": "Si 1.38 -1.47 1.24; Si 1.58 1.29 1.21; Si -1.68 1.38 0.98; Si -1.48 -1.47 1.20; Si 1.31 1.35 -1.57; Si 1.28 -1.40 -1.57; Si -1.42 -1.37 -1.54; Si -1.46 1.33 -1.57; Co -0.18 1.14 2.49"}, "path": {"about": "Energies here are r²SCAN's with the quicker settings, over form A, which is the lowest with the final ones. These hops can be repeated without end, and each round advances the guest by 1.88 Å along [1 0 1] on average.", "forms": {"A": {"energy, eV": 0.0, "form": "The guest is on a site of Co, 0.01 Å from its centre. Empty site: Co (5.3 Å from the guest)."}, "B": {"energy, eV": 0.0, "form": "The guest is on a site of Co, 0.1 Å from its centre. Empty site: Co (3.7 Å from the guest)."}, "C": {"energy, eV": 1.3, "form": "The guest is on a site of Co, 0.2 Å from its centre. Empty or shared sites: Co (3.6 Å from the guest), Co (3.6 Å from the guest). An atom of Co (2.6 Å from the guest) lies off the sites, 2.31 Å from an atom of Si."}, "D": {"energy, eV": 1.57, "form": "The guest is on a site of Si, 0.21 Å from its centre. Empty or shared site: Co (2.1 Å from the guest). An atom of Si (2.3 Å from the guest) stands on a site of Co."}}, "hops": [{"from": "B", "to": "C", "in which": "an atom of Co moves 2.62 Å", "top, eV": 2.4}, {"from": "C", "to": "B", "in which": "an atom of Co moves 2.62 Å", "top, eV": 2.4}, {"from": "B", "to": "D", "in which": "an atom of Si moves 2.16 Å and the guest moves 2.02 Å", "top, eV": 1.6}, {"from": "D", "to": "D", "in which": "an atom of Si moves 2.07 Å and an atom of Si moves 2.07 Å", "top, eV": 2.32}, {"from": "D", "to": "B", "in which": "an atom of Si moves 2.16 Å and the guest moves 2.02 Å", "top, eV": 1.6}]}, "notes_on_the_results": {"doubts": ["A host atom's hop limits the path, and atoms can take wrong sites well under its top. Cycles with two host atoms on wrong sites weren't tried, so the barrier is an upper bound."]}, "run_times": ["r²SCAN relaxation of the perfect supercell, in our DFT code (192 atoms): 121 s on 16 vCPUs (AMD EPYC).", "r²SCAN single points at the full cutoff, on the fine mesh with a search for lower electronic states, and on the coarse mesh, in our DFT code, 8 runs (191 to 192 atoms): 898 to 2,764 s each on 32 vCPUs (AMD EPYC, Intel Xeon).", "single points in PBEsol, RPBE, optB86b-vdW, in our DFT code, 4 runs (191 to 192 atoms): 211 to 1,980 s each on 8 vCPUs (AMD EPYC, AMD EPYC 9755).", "relaxations of a reference crystal or molecule in each functional, in our DFT code, 8 runs (1 to 8 atoms): 6 to 29 s each on 8 vCPUs (AMD EPYC).", "a search for forms and paths with the learned potential PET-OMat-S 1.0, which only proposes structures (191 atoms): 2,825 s on 8 vCPUs (AMD EPYC).", "a stretch of the search for the lowest path, which is many r²SCAN relaxations and elastic bands, in our DFT code, 4 runs (191 atoms): 1,847 to 2,957 s each on 16 vCPUs (AMD EPYC).", "a search for single sites' forms with the learned potential PET-OMat-S 1.0, which only proposes structures, 2 runs (191 to 192 atoms): 91 to 901 s each on 4 vCPUs (AMD EPYC).", "r²SCAN relaxations of one site, in our DFT code, 2 runs (191 to 192 atoms): 93 to 268 s each on 8 vCPUs (AMD EPYC)."]}